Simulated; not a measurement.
{"formula": "Cu3AgZn2", "space_group": "C2/m", "property": "relaxed structure and formation energy", "method": {"name": "r²SCAN", "program": "dft", "known_error": "On alloys and other crystals with few anions or none in our tests, it missed measured formation enthalpies by 0.05 eV per atom and volumes by 1.5% on average. Its competing phases and elements may have used any of our builds. Put on one zero, their energies agreed within 0.13 meV per atom in nine of ten, but about one magnetic run in fifty ended in another state."}, "notes": ["A learned potential took the relaxation's first steps, and DFT finished it. No distortion of lower symmetry was looked for, except any that an order of spins or orbitals brings, so the crystal may be unstable against one.", "The hull is built from a list of measured and predicted phases of these elements, in the same method. Most of those were relaxed by a learned potential and then loosely by DFT, which in a few left the potential's cell as it was.", "In our tests the cohesive energies of 22 transition metals missed by 0.4 eV per atom on average, and a compound carries its elements' errors in proportion.", "The states at the Fermi level are averaged over about 0.1 eV.", "A label such as Cu1 counts that element's sites, in the structure's order.", "The formation energy is relative to fcc Cu, fcc Ag and hcp Zn.", "Our list of phases has no other structure of this formula, so none was compared."], "values": {"formation_energy_eV_per_atom": -0.03, "energy_above_hull_meV_per_atom": 50, "cohesive_energy_eV_per_atom": 2.95, "band_gap_eV": 0.0, "states_at_fermi_level_per_eV_per_atom": 0.25, "unenhanced_sommerfeld_coefficient_mJ_per_K2_per_mol_of_atoms": 0.59, "density_g_per_cm3": 9.01, "volume_Å3_per_atom": 13.18, "magnetic_order": "none", "dimensions_of_bonding": 3, "is_polar": false, "nearest_neighbours_Å": {"Cu–Zn": 2.52, "Cu–Cu": 2.53, "Ag–Zn": 2.66}, "neighbours": {"Cu1": "6 Cu (3 at 2.53, 2 at 2.57 and 1 at 2.65 Å), 4 Zn (2 at 2.54, 1 at 2.69 and 1 at 3.04 Å) and 2 Ag at 2.71 Å [cuboctahedron]", "Cu2": "5 Zn (1 at 2.52, 2 at 2.56 and 2 at 2.58 Å), 6 Cu at 2.57 to 2.70 Å and 1 Ag at 2.77 Å [cuboctahedron]", "Cu3": "8 Cu at 2.53 to 2.70 Å, 3 Zn (2 at 2.54 and 1 at 2.55 Å) and 1 Ag at 2.77 Å [cuboctahedron]", "Ag": "7 Zn at 2.66 to 2.78 Å, 4 Cu (2 at 2.71 and 2 at 2.77 Å) and 1 Ag at 2.79 Å [cuboctahedron]", "Zn1": "6 Cu at 2.52 to 2.69 Å, 4 Ag (2 at 2.71 and 2 at 2.78 Å) and 2 Zn at 2.75 and 3.11 Å", "Zn2": "6 Cu (5 at 2.54 to 2.58 and 1 at 3.04 Å), 3 Ag (1 at 2.66 and 2 at 2.67 Å) and 3 Zn (1 at 2.75 and 2 at 2.85 Å) [cuboctahedron]"}, "lowest_mixture_of_other_formulas": [{"formula": "Cu3Zn", "space_group": "Pm-3m", "share_of_atoms": 0.491, "formation_energy_eV_per_atom": -0.076, "structure_is_by_analogy": true}, {"formula": "Cu5Zn8", "space_group": "I-43m", "share_of_atoms": 0.342, "formation_energy_eV_per_atom": -0.126, "structure_is_from": "the Materials Project"}, {"formula": "Ag", "share_of_atoms": 0.167}], "energy_above_that_mixture_meV_per_atom": 50}, "structure": {"cell": {"a": 13.68, "b": 3.569, "c": 7.772, "beta": 123.49}, "sites": [["Cu", "4i", 0.0804, 0, 0.19], ["Cu", "4i", 0.2485, 0, 0.1178], ["Cu", "4i", 0.418, 0, 0.0392], ["Ag", "4i", 0.4128, 0, 0.5407], ["Zn", "4i", 0.0908, 0, 0.7378], ["Zn", "4i", 0.261, 0, 0.6527]], "relaxed_in": "r²SCAN", "before_relaxation": {"source": "a calculated one from the Alexandria database", "space_group": "C2/m", "cell": {"a": 14.118, "b": 3.552, "c": 7.958, "beta": 123.98}, "sites": [["Cu", "4i", 0.0797, 0, 0.1896], ["Cu", "4i", 0.2475, 0, 0.1175], ["Cu", "4i", 0.4176, 0, 0.0381], ["Ag", "4i", 0.4133, 0, 0.5404], ["Zn", "4i", 0.0913, 0, 0.7377], ["Zn", "4i", 0.2615, 0, 0.6505]]}}, "notes_on_the_results": {"notes": ["No lower state came from starting with parallel spins."]}, "run_times": {"relaxation_and_ground_state": ["The learned potential PET-MAD, first guess at the structure, which DFT may not use (12 atoms): 23 s on 4 vCPUs (AMD EPYC).", "r²SCAN single point, 2 runs (12 atoms): 18 s (225 k-points, light settings) and 23 s (60 k-points, spin-polarised) on 4 vCPUs (Intel Xeon).", "r²SCAN single point, 3 runs (12 atoms): from 11 s (675 k-points) to 14 s (225 k-points, spin-polarised, light settings) on 16 vCPUs, summing to 39 s.", "r²SCAN relaxation, 2 runs (12 atoms): 16 s (288 k-points, 10 steps) and 93 s (675 k-points, 6 steps) on 16 vCPUs.", "r²SCAN single point with band energies (12 atoms, 288 k-points, bands at 372 k-points): 28 s on 16 vCPUs (Intel Xeon).", "Together these used 51 vCPU-minutes."]}}